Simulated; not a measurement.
{"formula": "SrZnIn2", "space_group": "Cmcm", "property": "relaxed structure and formation energy", "method": {"name": "r²SCAN", "program": "dft", "known_error": "On alloys and other crystals with few anions or none in our tests, it missed measured formation enthalpies by 0.05 eV per atom and volumes by 1.5% on average. Its competing phases and elements may have used any of our builds. Put on one zero, their energies agreed within 0.13 meV per atom in nine of ten, but about one magnetic run in fifty ended in another state."}, "notes": ["A learned potential took the relaxation's first steps, and DFT finished it. No distortion of lower symmetry was looked for, except any that an order of spins or orbitals brings, so the crystal may be unstable against one.", "The hull is built from a list of measured and predicted phases of these elements, in the same method. Most of those were relaxed by a learned potential and then loosely by DFT, which in a few left the potential's cell as it was.", "The states at the Fermi level are averaged over about 0.1 eV.", "A label such as In1 counts that element's sites, in the structure's order.", "The formation energy is relative to fcc Sr (ferromagnetic in r²SCAN, unlike the real metal; the moments lower that metal by about 8 meV per Sr atom), hcp Zn and tetragonal In.", "Our list of phases has no other structure of this formula, so none was compared."], "values": {"formation_energy_eV_per_atom": -0.448, "energy_above_hull_meV_per_atom": 46, "cohesive_energy_eV_per_atom": 2.46, "band_gap_eV": 0.0, "states_at_fermi_level_per_eV_per_atom": 0.38, "unenhanced_sommerfeld_coefficient_mJ_per_K2_per_mol_of_atoms": 0.89, "density_g_per_cm3": 5.99, "volume_Å3_per_atom": 26.52, "magnetic_order": "none", "dimensions_of_bonding": 3, "is_polar": false, "nearest_neighbours_Å": {"Zn–In": 2.68, "Sr–Zn": 3.45}, "neighbours": {"Sr": "4 Zn at 3.45 Å and 10 In at 3.56 to 3.73 Å", "Zn": "5 In (1 at 2.68, 2 at 2.78 and 2 at 2.86 Å) and 4 Sr at 3.45 Å", "In1": "1 Zn at 2.68 Å, 2 In at 2.81 Å and 6 Sr (4 at 3.56 and 2 at 3.72 Å)", "In2": "4 Zn (2 at 2.78 and 2 at 2.86 Å), 4 In at 3.24 Å and 4 Sr (2 at 3.57 and 2 at 3.73 Å) [distorted cuboctahedron]"}, "lowest_mixture_of_other_formulas": [{"formula": "SrIn2", "space_group": "P6_3/mmc", "share_of_atoms": 0.598, "formation_energy_eV_per_atom": -0.621, "structure_is_from": "the Materials Project"}, {"formula": "Sr4Zn51", "space_group": "R-3", "share_of_atoms": 0.233, "formation_energy_eV_per_atom": -0.219, "structure_is_from": "the Materials Project"}, {"formula": "SrZnIn3", "space_group": "I4mm", "share_of_atoms": 0.17, "formation_energy_eV_per_atom": -0.421, "structure_is_from": "the Materials Project"}], "energy_above_that_mixture_meV_per_atom": 46}, "structure": {"cell": {"a": 4.416, "b": 20.328, "c": 4.727}, "sites": [["Sr", "4c", 0, 0.11, 0.25], ["Zn", "4c", 0, 0.331, 0.25], ["In", "4c", 0, 0.4627, 0.25], ["In", "4c", 0, 0.7478, 0.25]], "relaxed_in": "r²SCAN", "before_relaxation": {"source": "a calculated one from the Alexandria database", "space_group": "Cmcm", "cell": {"a": 4.463, "b": 20.53, "c": 4.748}, "sites": [["Sr", "4c", 0, 0.109, 0.25], ["Zn", "4c", 0, 0.3321, 0.25], ["In", "4c", 0, 0.4631, 0.25], ["In", "4c", 0, 0.7485, 0.25]]}}, "notes_on_the_results": {"notes": ["No moments survive from a start with parallel spins."]}, "run_times": {"relaxation_and_ground_state": ["The learned potential PET-MAD, first guess at the structure, which DFT may not use (8 atoms): 14 s on 4 vCPUs (AMD EPYC).", "r²SCAN single point, 4 runs (8 atoms): from 12 s (160 k-points, light settings) to 24 s (48 k-points, spin-polarised) on 4 vCPUs (AMD EPYC), summing to 73 s.", "r²SCAN relaxation, 2 runs (8 atoms, 5 steps): 11 s (216 k-points) and 12 s (432 k-points) on 16 vCPUs (AMD EPYC).", "r²SCAN single point with band energies (8 atoms, 200 k-points, bands at 214 k-points): 12 s on 16 vCPUs (AMD EPYC).", "Together these used 15 vCPU-minutes."]}}